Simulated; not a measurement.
{"formula": "Li4RhOsO6", "space_group": "C2", "property": "a calculation that gave no result", "of": {"calculation": "magnetocrystalline anisotropy", "settings": {"functional": "r2SCAN", "self-consistent": false}}, "method": {"name": "magnetocrystalline anisotropy, for the crystal as relaxed in r²SCAN", "program": "dft"}, "notes": ["The remaining notes are on the crystal's structure and ground state.", "With spin–orbit coupling a gap in r²SCAN is usually too narrow, so it needn't be nearer the real one than the gap without.", "The magnetic orders were compared without spin–orbit coupling, which is strong on Os, and can change which is lowest.", "r²SCAN can choose the wrong magnetic order, or give one to a crystal that really has none."], "caution": "The crystal's structure or ground state is in some doubt; see the notes after the results.", "structure": {"cell": {"a": 5.108, "b": 8.832, "c": 5.101, "beta": 109.56}, "sites": [["Li", "2a", 0, 0, 0], ["Li", "2a", 0, 0.3203, 0], ["Li", "2a", 0, 0.6681, 0], ["Li", "2b", 0, 0.1622, 0.5], ["Rh", "2b", 0, 0.8292, 0.5], ["Os", "2b", 0, 0.496, 0.5], ["O", "4c", 0.2337, 0.6568, 0.7377], ["O", "4c", 0.2407, 0.4925, 0.2669], ["O", "4c", 0.2431, 0.3385, 0.7355]], "relaxed_in": "r²SCAN", "starting_structure": "a calculated one from the Open Quantum Materials Database"}, "ground_state": {"method": "r²SCAN", "program": "dft", "energy_above_hull_meV_per_atom": 0, "magnetic_order": "antiferromagnetic"}, "notes_on_the_results": {"notes": ["The anisotropy is not settled, since second variation couldn't be solved, and self-consistent runs alone aren't made for an order of so low a symmetry. The finest k-mesh has 42 points, with a smearing of 0.05 eV.", "The remaining notes are on the crystal's structure and ground state.", "Without a U, the gap in r²SCAN of a compound with moments on an open d shell can be several times too narrow."]}, "run_times": {"this_calculation": ["r²SCAN single point with force-theorem magnetic anisotropy, stopped by an error (24 atoms, 42 k-points, spin-polarised): 41 s on 16 vCPUs (Intel Xeon).", "r²SCAN single point (24 atoms, 42 k-points, spin-polarised): 46 s on 4 vCPUs (Intel Xeon).", "pymatgen, Ewald sums of magnetic dipoles: 1 s on 4 vCPUs (AMD EPYC).", "Together these used 14 vCPU-minutes."]}}